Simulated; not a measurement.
{"formula": "La4Cd2TlIn", "space_group": "R-3m", "property": "magnetic ground state among collinear orders", "method": {"name": "r²SCAN", "program": "dft", "known_error": "On metals with no moment on V to Ni or in an f shell in our tests, it told rightly whether a magnet has a net moment or is an antiferromagnet in 4 of 7, gave moments to 7 of 18 that have no magnetic order, and made weak magnets' moments several times too large. Its competing phases and elements may have used any of our builds. Put on one zero, their energies agreed within 0.13 meV per atom in nine of ten, but about one magnetic run in fifty ended in another state."}, "notes": ["The moments are spins alone, and a site's is that within a sphere whose radius is about 0.4 of its atom's shortest bond.", "A label such as La1 counts that element's sites, in the structure's order.", "The values with spin–orbit coupling rest on a further run, with no atom moved and the spins started along c. All the others leave it out.", "The polarisation is averaged over about 0.1 eV."], "caution": "Some of these results are doubtful; see the notes after them.", "values": {"magnetic_order": "ferromagnetic", "kind_of_order_is_decided_in_this_method": true, "net_moment_μB_per_formula_unit": 1.79, "magnetisation_T": 0.084, "site_moments_μB": {"La1": 0.2, "La2": 0.22, "Cd": 0.07, "Tl": -0.05, "In": -0.06}, "spin_polarisation_at_fermi_level_percent": 2, "with_spin_orbit": {"sizes_of_spin_moments_μB": {"La": 0.22}, "net_spin_moment_μB_per_formula_unit": 1.98}, "without_it_on_the_same_k_points": {"sizes_of_spin_moments_μB": {"La": 0.22}, "net_spin_moment_μB_per_formula_unit": 2.0}, "list_of_orders": [{"order": "parallel spins", "energy_meV_per_magnetic_atom": 0}, {"order": "spins opposed in 1/4 of the La2–La2 pairs at 6.85 Å (0.2 μB on only half of the La)", "energy_meV_per_magnetic_atom": 11.4}, {"order": "no moments", "energy_meV_per_magnetic_atom": 14.6}]}, "structure": {"cell": {"a": 5.591, "c": 27.398}, "sites": [["La", "6c", 0, 0, 0.1249], ["La", "6c", 0, 0, 0.3749], ["Cd", "6c", 0, 0, 0.2492], ["Tl", "3a", 0, 0, 0], ["In", "3b", 0, 0, 0.5]], "relaxed_in": "r²SCAN", "starting_structure": "a calculated one from the Alexandria database"}, "ground_state": {"method": "r²SCAN", "program": "dft", "energy_above_hull_meV_per_atom": 0}, "notes_on_the_results": {"notes": ["By their coarse meshes of k-points, the list's energies can be several meV off.", "DFT often gives a metal weak moments that the real one lacks, so this one's may not be real.", "This is the lowest state found from 17 collinear starts. The list's distances and energies, per La, are from rougher runs with fewer k-points, on the structure relaxed from parallel spins. With the full k-points, and relaxed only where that promised a gain, the best other state lies 11.7 meV per La higher."]}}